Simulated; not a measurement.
{"formula": "ErMo(CN)8·4H2O", "space_group": "P4/nmm", "property": "one free layer's structure and bands, and the energy to peel it off the crystal", "method": {"name": "r²SCAN+rVV10, with HSE06 for the gap that is marked so", "program": "our DFT code", "known_error": "Layers with moments or a Hubbard U are all but untested against measurement, and in our tests of r²SCAN+rVV10 on others its exfoliation energies lay within the wide scatter of measurements for three crystals and 35% under the one measurement for a fourth, the gaps of 11 monolayers were on average a fifth narrower than tunnelling spectra give on a substrate (which itself narrows them), and the ionisation energies of three dichalcogenides were within 0.15 eV of the usual values on a substrate, so that with the narrow gaps their affinities came out 0.4 to 0.6 eV too large, while wide-gap BN's ionisation energy was 1.5 eV too small. Those tests were all without HSE06."}, "notes": ["Energies are for each Å² that the layer has in the crystal.", "The layers touch through hydrogen atoms and may be held by hydrogen bonds, which hold none of the crystals in our tests.", "The band edges leave out the 4f levels of Er, which may really lie in the gap and set the ionisation energy or the affinity.", "The layer's values leave out spin–orbit coupling.", "The free layer keeps the order of spins that it has within the crystal, and no other was tried.", "The shortest contact between the crystal's layers is N–H.", "The layer was relaxed with about 14 Å of vacuum between its images, keeping its symmetry, and wasn't tested for distortions or unstable vibrations. Its cell is converged to about 0.3% by its stress, with any steps made between relaxations in fixed cells.", "The space group and the ground state are the bulk crystal's, as are the sizes of the errors in the later notes, though their warnings about the method hold for the layer too.", "The remaining notes are on the crystal's structure and ground state.", "Er is calculated as trivalent, with its 4f electrons held in the core, so their moment and levels are left out. Its PAW file is pslibrary's, regenerated with an added f projector that was set by agreement with VASP.", "Without a U, the gap in r²SCAN+rVV10 of a compound with moments on an open d shell can be several times too narrow.", "r²SCAN+rVV10 can choose the wrong magnetic order, or give one to a crystal that really has none."], "caution": "Some of these results are doubtful; see the notes after them.", "structure": {"free_layer": {"layer_group_in_its_standard_setting": "p4/nmm", "cell": {"a": 10.0, "b": 10.0, "gamma": 90.0}, "columns": ["element", "x", "y", "height_Å", "moment_within_its_sphere_μB"], "atoms": [["Er", 0.5, 0.5, -2.414, 0.0], ["Er", 0.0, 0.0, 2.414, 0.0], ["Mo", 0.0, 0.5, 0.0, -0.47], ["Mo", 0.5, 0.0, 0.0, 0.47], ["C", 0.0, 0.3755, -1.763, 0.01], ["C", 0.0, 0.6245, -1.763, 0.01], ["C", 0.3755, 0.0, -1.763, -0.01], ["C", 0.6245, 0.0, -1.763, -0.01], ["C", 0.2019, 0.5, -0.637, 0.01], ["C", 0.5, 0.2019, -0.637, -0.01], ["C", 0.5, 0.7981, -0.637, -0.01], ["C", 0.7981, 0.5, -0.637, 0.01], ["C", 0.0, 0.2981, 0.637, 0.01], ["C", 0.0, 0.7019, 0.637, 0.01], ["C", 0.2981, 0.0, 0.637, -0.01], ["C", 0.7019, 0.0, 0.637, -0.01], ["C", 0.1245, 0.5, 1.763, 0.01], ["C", 0.5, 0.1245, 1.763, -0.01], ["C", 0.5, 0.8755, 1.763, -0.01], ["C", 0.8755, 0.5, 1.763, 0.01], ["O", 0.3487, 0.3487, -3.536, 0.0], ["O", 0.3487, 0.6513, -3.536, 0.0], ["O", 0.6513, 0.3487, -3.536, 0.0], ["O", 0.6513, 0.6513, -3.536, 0.0], ["O", 0.1513, 0.1513, 3.536, 0.0], ["O", 0.1513, 0.8487, 3.536, 0.0], ["O", 0.8487, 0.1513, 3.536, 0.0], ["O", 0.8487, 0.8487, 3.536, 0.0], ["N", 0.0, 0.3163, -2.762, -0.01], ["N", 0.0, 0.6837, -2.762, -0.01], ["N", 0.3163, 0.0, -2.762, 0.01], ["N", 0.6837, 0.0, -2.762, 0.01], ["N", 0.3068, 0.5, -1.12, -0.03], ["N", 0.5, 0.3068, -1.12, 0.03], ["N", 0.5, 0.6932, -1.12, 0.03], ["N", 0.6932, 0.5, -1.12, -0.03], ["N", 0.0, 0.1932, 1.12, -0.03], ["N", 0.0, 0.8068, 1.12, -0.03], ["N", 0.1932, 0.0, 1.12, 0.03], ["N", 0.8068, 0.0, 1.12, 0.03], ["N", 0.1837, 0.5, 2.762, -0.01], ["N", 0.5, 0.1837, 2.762, 0.01], ["N", 0.5, 0.8163, 2.762, 0.01], ["N", 0.8163, 0.5, 2.762, -0.01], ["H", 0.2531, 0.3605, -3.424, 0.0], ["H", 0.2531, 0.6395, -3.424, 0.0], ["H", 0.3605, 0.2531, -3.424, 0.0], ["H", 0.3605, 0.7469, -3.424, 0.0], ["H", 0.6395, 0.2531, -3.424, 0.0], ["H", 0.6395, 0.7469, -3.424, 0.0], ["H", 0.7469, 0.3605, -3.424, 0.0], ["H", 0.7469, 0.6395, -3.424, 0.0], ["H", 0.1395, 0.2469, 3.424, 0.0], ["H", 0.1395, 0.7531, 3.424, 0.0], ["H", 0.2469, 0.1395, 3.424, 0.0], ["H", 0.2469, 0.8605, 3.424, 0.0], ["H", 0.7531, 0.1395, 3.424, 0.0], ["H", 0.7531, 0.8605, 3.424, 0.0], ["H", 0.8605, 0.2469, 3.424, 0.0], ["H", 0.8605, 0.7531, 3.424, 0.0]], "relaxed_in": "r²SCAN+rVV10"}, "bulk_crystal": {"origin_choice": 2, "cell": {"a": 10.398, "c": 7.657}, "sites": [["Er", "2c", 0.25, 0.25, 0.2926], ["Mo", "2a", 0.75, 0.25, 0], ["C", "8i", 0.25, 0.5526, 0.0802], ["C", "8i", 0.25, 0.6295, 0.7723], ["O", "8j", 0.1147, 0.1147, 0.4508], ["N", "8i", 0.25, 0.0524, 0.1298], ["N", "8i", 0.25, 0.5661, 0.6482], ["H", "16k", 0.0432, 0.1501, 0.5186]], "relaxed_in": "r²SCAN+rVV10", "starting_structure": "a measured one from the Crystallography Open Database"}}, "values": {"exfoliation_energy_meV_per_Å2": 43.9, "exfoliation_energy_meV_per_atom": 79, "exfoliation_energy_without_relaxing_the_layer_meV_per_Å2": 83.6, "layer_band_gap_eV": 1.35, "layer_gap_is_direct": null, "layer_least_direct_gap_eV": 1.36, "layer_least_direct_gap_at": "X", "layer_band_gap_hse06_eV": 2.36, "layer_ionisation_energy_eV": 7.25, "layer_electron_affinity_eV": 5.9, "layer_magnetic_order_without_4f_moments": "antiferromagnetic", "layer_thickness_between_outermost_nuclei_Å": 7.07, "layer_strain_when_freed_percent": -3.8, "layer_spacing_in_the_crystal_Å": 7.66, "shortest_contact_between_layers_Å": 1.83}, "ground_state": {"method": "r²SCAN+rVV10", "program": "our DFT code", "energy_above_hull_meV_per_atom": 380, "magnetic_order_without_4f_moments": "antiferromagnetic"}, "notes_on_the_results": {"notes": ["The layer changes its shape when it's freed, with atoms moving by up to 0.8 Å.", "The layer's gap comes out indirect, with its valence top at M and its conduction bottom at X, but by under 0.1 eV, too little for the method to settle.", "In HSE06, by our DFT code, at the same positions and without spin–orbit coupling, the layer's gap is 2.36 eV. The crystal's gap in HSE06 is 2.35 eV.", "Another pattern of opposed spins may be lower in the crystal."]}, "run_times": {"this_property": ["Our DFT code, r²SCAN+rVV10 single point, 4 runs (60 atoms, spin-polarised): from 27 s (9 k-points, cell with vacuum) to 45 s (36 k-points) on 16 vCPUs (AMD EPYC), summing to 2.3 min.", "Our DFT code, r²SCAN+rVV10 relaxation in a fixed cell, 4 runs (60 atoms, 9 k-points, spin-polarised, cell with vacuum): from 69 s (9 steps) to 84 s (10 steps) on 16 vCPUs (AMD EPYC), summing to 5.0 min.", "Our DFT code, r²SCAN+rVV10 single point with band energies, 2 runs (60 atoms, 9 k-points, spin-polarised, cell with vacuum): 75 s (bands at 20 k-points) and 96 s (bands at 18 k-points) on 16 vCPUs (AMD EPYC).", "Our DFT code, HSE06 single point with band energies, 2 runs (60 atoms, bands at 1 k-point, spin-polarised): 7.3 min (8 k-points) and 28 min (4 k-points, cell with vacuum) on 32 vCPUs (AMD EPYC).", "Together these used 22 vCPU-hours."]}}